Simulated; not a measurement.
{"step": "SiCl3F* → SiCl2F* + Cl*", "face": "Mo₃Si(110)", "about": "Part of a network of reactions for the thermal atomic layer deposition of Mo3Si on itself. The slab was cut from the crystal at rev-vdW-DF2's lattice (a = 4.891 Å), and is 6.7 Å thick, with its lowest 44% of atoms held and Si outermost. In rev-vdW-DF2 it had the lowest surface energy of 15 endings of 5 low-index faces that aren't polar, each in its smallest cell, at chemical potentials midway between those of the film's equilibria with its two neighbouring solids. In rev-vdW-DF2's tests of this slab with Cl, CO and an adatom, a finer k-mesh than the energies' moved an energy of adsorption by up to 0.008 eV (0.5%), a wider cell (where the site was the same) by 0.005 eV (0.3%), and more held layers by 0.05 eV (3.1%), where the percentages are of those energies' mean size.", "method": "Plane-wave PAW DFT in our DFT code. rev-vdW-DF2 made the structures and vibrations, from starts that learned potentials proposed, and r²SCAN+rVV10, optB88-vdW and RPBE are single points on those structures. optB88-vdW is close kin to rev-vdW-DF2, so their agreement shows little, and RPBE has no dispersion, so it binds large fragments too weakly. A star marks what is adsorbed. Each fragment is alone in its cell on a clean face, where a film that grows is crowded and rough. Energies are electronic, with no zero-point energy unless they say so. The slab is Mo48Si24, with its lowest 32 atoms held, in a cell of 1.35 nm² by 25 Å, with a dipole correction. Its k-mesh is 2×2 shifted for structures and 3×3 shifted for energies, which are extrapolated from a Gaussian smearing of 0.2 eV. Each energy had a search for lower electronic states. rev-vdW-DF2's also tested for a magnet, and the other methods have spin only where it found one. Wavenumbers are with the slab held still, so by the reduced mass the stretch of a bond to one of its atoms is too low, by up to about half where that atom is much the lighter. Reactants and products are each at their lowest found, and apart, from runs that aren't among those timed here. For a metal complex that any cycle doses, a whole silane, H2, O2, O3 and N2O, that is only among the forms in which it lands from the gas. Free molecules and solids were relaxed in rev-vdW-DF2 too, in cells and meshes of their own, and each method has one cutoff for them and the slab. Atoms count as bonded within 1.22 times the sum of their covalent radii plus 0.1 Å, and hollows of different stacking aren't told apart.", "search": "The learned potential PET-MAD began 18 scans and 40 guesses with the bonds half made, and refined the lowest, which it also tried at 24 other places. Another learned potential climbed from 32 copies of the lowest tops. DFT tried 1 of the lowest paths, and a lower one may exist. Moves between sites and conformers are taken to be faster than the step. One calculator jumped between all these structures, which is the likely cause of any warning on its trajectory's energy.", "known_errors": ["Against 15 barriers of small molecules on Ru, Rh, Ir and NiAl, derived from measurements (three are those of functionals that match molecular beams, one of them RPBE), the mean absolute error was 0.41 eV (46% of the mean size) in rev-vdW-DF2, 0.50 (55%) in r²SCAN+rVV10, 0.35 (39%) in optB88-vdW and 0.16 (18%) in RPBE. On average rev-vdW-DF2 put the 7 from the gas 0.56 eV (77%) too low, the 5 splittings on the surface 0.29 eV (31%) too low and the 3 recombinations 0.28 eV (22%) too high. In rev-vdW-DF2, 29 differences between them of over 0.2 eV (0.87 on average) were 58% off, and 86% had the right sign. So rev-vdW-DF2 missed our pass mark (0.2 eV and 25%, with differences under 50% off and 85% right in sign). RPBE met it. Trends between faces are barely tested. No measured case had a halogen, a precursor or a large ligand, or was on Mo or a silicide.", "A random 162 steps were searched again on PET-MAD alone, about three times as hard and from another seed. In rev-vdW-DF2 its top was over 0.1 eV lower (about 14% of a typical barrier) in 24, and that much higher in 11. Only 10 of the lower ones were converged saddles that lead to the products, and those were at most 0.5 eV lower.", "As a test of the program alone, VASP made r²SCAN+rVV10 single points on the same structures for 1099 steps of smaller fragments without spin. Its barriers differed from our DFT code's by a mean 0.004 eV (0.6% of their mean size), and by at most 0.03."], "outcome": "The top is a saddle that was converged on DFT's forces, with a negative curvature along its mode. DFT relaxations from its two sides gave the structures before and after it. Those could stop at 0.05 eV/Å, so either may be a shelf and no true minimum. It's the highest point of a path of several stages, not all of which DFT followed. The reactants are still whole on both sides of this saddle, so it only changes how they're bound. A further search went on from there towards the products, and its top lies 0.78 eV lower in rev-vdW-DF2.", "top_above_the_reactants_eV": {"rev-vdW-DF2": 0.21, "r²SCAN+rVV10": 0.27, "optB88-vdW": 0.28, "RPBE": 0.57, "range": "0.36 eV, 108% of their mean size (0.07 eV without RPBE)"}, "top_above_the_free_molecule_eV": {"rev-vdW-DF2": -0.2, "r²SCAN+rVV10": -0.18, "optB88-vdW": -0.24, "RPBE": 0.84, "range": "1.08 eV, 296% of their mean size (0.06 eV without RPBE)", "signs": "differ, but only by RPBE's"}, "reaction_energy_eV": {"rev-vdW-DF2": -1.11, "r²SCAN+rVV10": -0.95, "optB88-vdW": -1.04, "RPBE": -0.73, "range": "0.38 eV, 40% of their mean size (0.16 eV without RPBE)", "signs": "agree"}, "rates": {"about": "By transition-state theory, at kT/h over the highest in free energy of the top and the two sides, with no tunnelling, diffusion or count of equivalent paths. Where two fragments meet, a constant is per site, and is to be multiplied by both coverages. The adsorbate's atoms vibrate harmonically on a rigid slab, with imaginary modes and those under 50 cm⁻¹ raised to that, which understates the entropy of what is loosely bound.", "°C": [200, 300, 400], "forward": {"rev-vdW-DF2_zero_point_change_to_the_top_eV": -0.02, "rev-vdW-DF2_prefactor_over_the_top_at_300_°C_per_s": "7.6e+11", "log10_rate_constant_per_s": {"rev-vdW-DF2": [9.8, 10.2, 10.4], "r²SCAN+rVV10": [9.1, 9.6, 10.0], "optB88-vdW": [9.1, 9.6, 10.0], "RPBE": [6.0, 7.0, 7.8], "range": [3.8, 3.2, 2.6], "range_without_RPBE": [0.7, 0.6, 0.4]}}, "backward": {"rev-vdW-DF2_zero_point_change_to_the_top_eV": 0.01, "rev-vdW-DF2_prefactor_over_the_top_at_300_°C_per_s": "3.1e+12", "log10_rate_constant_per_s": {"rev-vdW-DF2": [-1.8, 0.7, 2.5], "r²SCAN+rVV10": [-0.6, 1.7, 3.3], "optB88-vdW": [-1.7, 0.8, 2.5], "RPBE": [-1.4, 1.0, 2.7], "range": [1.2, 1.0, 0.8], "range_without_RPBE": [1.2, 1.0, 0.8]}}, "from_the_gas": {"about": "Of an ideal gas that is trapped at every collision, and then either leaves or takes this step, on 15 sites a nm².", "collisions_per_site_and_s_at_10_Pa": [6500.0, 5900.0, 5500.0], "log10_chance_per_collision": {"rev-vdW-DF2": [-2.5, -2.7, -2.8], "r²SCAN+rVV10": [-2.7, -2.9, -2.9], "optB88-vdW": [-2.1, -2.3, -2.5], "RPBE": [-13.6, -11.9, -10.6], "range": [11.5, 9.6, 8.1], "range_without_RPBE": [0.6, 0.6, 0.4]}}}, "in_rev-vdW-DF2": {"apart": {"SiCl3F*": "no bond to the slab", "Cl*": "Cl to 1 Mo and 1 Si", "SiCl2F*": "Si to 1 Mo; Cl to 1 Mo"}, "along_the_path": {"before": {"eV_against_the_top_on_the_structures_mesh": -0.2, "parting_Si2–Cl3_Å": 2.04, "bonded": "no bond to the slab"}, "top": {"eV_against_the_top_on_the_structures_mesh": 0.0, "parting_Si2–Cl3_Å": 2.11, "bonded": "Cl to 1 Mo (×2)"}, "after": {"eV_against_the_top_on_the_structures_mesh": -1.09, "parting_Si2–Cl3_Å": 2.36, "bonded": "Si to 1 Si; Cl to 1 Mo (×3)"}}, "at_the_top": {"bonds_to_the_slab_Å": {"Cl3–Mo(s)": [2.71], "Cl4–Mo(s)": [2.8]}, "own_bonds_Å": {"F1–Si2": 1.6, "Si2–Cl3": 2.11, "Si2–Cl4": 2.1, "Si2–Cl5": 2.05}, "bader_charge_e": -0.21, "bader_charges_e": {"F1": -0.84, "Si2": 2.77, "Cl3": -0.71, "Cl4": -0.72, "Cl5": -0.71}, "work_function_eV": {"clean": 4.7, "with_it": 4.78}, "d_band_centre_of_the_bonded_atoms_when_clean_eV": -0.28, "largest_move_of_a_slab_atom_Å": 0.1, "wavenumbers_cm-1": "97i 34 49 64 80 98 123 137 177 273 277 331 503 562 833", "structure_Å": "F1 0.00 0.00 4.37; Si2 0.51 0.02 2.85; Cl3 -0.73 1.58 2.16; Cl4 -0.12 -1.90 2.30; Cl5 2.52 0.31 3.13; Mo(s) -0.92 1.25 -0.52; Mo(s) -0.06 -1.78 -0.49"}}, "notes": ["SiCl3F* is taken as it lands from the gas, with no full bond from its Si to the slab. A form with one may be much lower, and may be the one in which it lands on another face.", "In RPBE the reactant lies above the free molecule at this structure, so that method's rates here mean little."], "run_times": ["a search for a fragment's poses with the learned potential PET-MAD (77 atoms): 409 s on 16 vCPUs (AMD EPYC).", "a search for a step's saddles with the learned potential PET-MAD, 2 runs (77 atoms): 894 to 1,985 s each on 16 vCPUs (AMD EPYC).", "rev-vdW-DF2 search for a saddle and its ends in our DFT code, with the learned potential PET-MAD choosing the steps, 2 runs (77 atoms): 523 to 673 s each on 16 vCPUs (AMD EPYC).", "rev-vdW-DF2 relaxation of a slab in our DFT code (72 atoms): 31 s on 16 vCPUs (AMD EPYC).", "rev-vdW-DF2 single point on a slab in our DFT code, with a search for lower electronic states, 3 runs (72 to 77 atoms): 15 to 415 s each on 16 vCPUs (AMD EPYC).", "r²SCAN+rVV10 single point on a slab in our DFT code, with a search for lower electronic states, 2 runs (72 to 77 atoms): 108 to 303 s each on 16 vCPUs (AMD EPYC).", "optB88-vdW single point on a slab in our DFT code, with a search for lower electronic states, 2 runs (72 to 77 atoms): 43 to 74 s each on 16 vCPUs (AMD EPYC).", "RPBE single point on a slab in our DFT code, with a search for lower electronic states, 2 runs (72 to 77 atoms): 35 to 70 s each on 16 vCPUs (AMD EPYC).", "searches for saddles and their ends with a learned potential, and not DFT (77 atoms): 18 s on one shared H100.", "rev-vdW-DF2 force constants of an adsorbate by finite differences in our DFT code (77 atoms): 593 s on 16 vCPUs (AMD EPYC)."]}